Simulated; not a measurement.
{"formula": "Rb3Ag2FeCl9", "space_group": "P-3m1", "property": "Bader charges", "method": {"name": "r²SCAN+U+rVV10 (U = 2.5 eV on Fe), with Bader's analysis of the density", "program": "our DFT code", "known_error": "In our tests on over 100 crystals, our DFT code's and VASP's mean charges of an element differed by 0.01 e in the median, and by about 0.3 e at most, in perchlorates, where our DFT code's match a calculation with all the electrons."}, "notes": ["Sites are numbered by element in the order of the structure's list, and are given only where an element's atoms differ by 0.05 e or more.", "A Bader charge is not an oxidation state: in a salt it's usually smaller, and in an alloy it also counts how the atoms share the space.", "Our own script averages the atoms' charges, and gives any maximum of the density on a bond between two like atoms of a non-metal or metalloid to those atoms.", "Electrons between the atoms, as in an electride, count as an atom's unless the density has a maximum there.", "The remaining notes are on the crystal's structure and ground state.", "r²SCAN+U+rVV10 can choose the wrong magnetic order, or give one to a crystal that really has none."], "caution": "The crystal's structure or ground state is in some doubt; see the notes after the results.", "structure": {"cell": {"a": 7.122, "c": 8.756}, "sites": [["Rb", "1a", 0, 0, 0], ["Rb", "2d", "1/3", "2/3", 0.322], ["Ag", "2d", "1/3", "2/3", 0.8308], ["Fe", "1b", 0, 0, 0.5], ["Cl", "3e", 0.5, 0, 0], ["Cl", "6i", 0.1589, 0.8411, 0.6566]], "relaxed_in": "r²SCAN+U+rVV10 (U = 2.5 eV on Fe)", "starting_structure": "a calculated one from the Alexandria database"}, "values": {"mean_charges_e": {"Rb": 0.89, "Ag": 0.77, "Fe": 1.64, "Cl": -0.65}, "charges_of_unlike_sites_e": {"Cl1": -0.61, "Cl2": -0.67}, "mean_basin_volumes_Å3": {"Rb": 27.8, "Ag": 16.4, "Fe": 9.2, "Cl": 28.8}}, "ground_state": {"method": "r²SCAN+U+rVV10", "program": "our DFT code", "energy_above_hull_meV_per_atom": 11, "magnetic_order": "ferromagnetic"}, "notes_on_the_results": {"notes": ["The remaining notes are on the crystal's structure and ground state.", "The Fe ions lie on a symmetry axis and, by a rough count from the net moment, may have their d level partly filled. Uniform strains that split it led to no clearly lower state, but no run started from a Jahn–Teller distortion that alternates from ion to ion. So r²SCAN+U+rVV10 could have missed a gap that needs such a distortion, or an order of the orbitals or charges.", "The crystal comes out as a metal with its U, which suits insulators: a U favours moments, and an order of charges or orbitals that would open a gap can be missed."]}, "run_times": {"this_property": ["Our DFT code, r²SCAN+U+rVV10 single point with Bader charges (15 atoms, 288 k-points, spin-polarised): 72 s on 16 vCPUs (Intel Xeon)."]}}